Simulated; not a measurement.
{"fragment": "CH2CHCHCCH2", "formula": "C5H6", "face": "NiSi(010)", "about": "Part of a network of reactions for the thermal atomic layer deposition of NiSi on itself. The slab was cut from the crystal at rev-vdW-DF2's lattice (a = 5.156, b = 3.364, c = 5.600 Å), and is 6.7 Å thick, with its lowest 40% of atoms held and Ni and Si outermost. In rev-vdW-DF2 its surface energy is 16% above that of the lowest face that was tried, (111), at chemical potentials midway between those of the film's equilibria with its two neighbouring solids. In rev-vdW-DF2's tests of this slab with Cl, CO and an adatom, a finer k-mesh than the energies' moved an energy of adsorption by up to 0.01 eV (0.9%), a wider cell (where the site was the same) by 0.05 eV (3.9%), and more held layers by 0.03 eV (2.3%), where the percentages are of those energies' mean size. Large adsorbates in the wide cell also shift the top atoms sideways, by up to 0.5 Å, which those tests don't cover. ", "method": "Plane-wave PAW DFT. rev-vdW-DF2 made the structures and vibrations, from starts that learned potentials proposed, and r²SCAN+rVV10, optB88-vdW and RPBE are single points on those structures. optB88-vdW is close kin to rev-vdW-DF2, so their agreement shows little, and RPBE has no dispersion, so it binds large fragments too weakly. A star marks what is adsorbed. Each fragment is alone in its cell on a clean face, where a film that grows is crowded and rough. Energies are electronic, with no zero-point energy unless they say so. The slab is Ni40Si40, with its lowest 32 atoms held, in a cell of 1.16 nm² by 22.5 Å, with a dipole correction. Its k-mesh is 2×2 shifted for structures and 3×3 shifted for energies, which are extrapolated from a Gaussian smearing of 0.2 eV. Each energy had a search for lower electronic states. rev-vdW-DF2's also tested for a magnet, and the other methods have spin only where it found one. Free molecules and solids were relaxed in rev-vdW-DF2 too, in cells and meshes of their own, and each method has one cutoff for them and the slab. Atoms count as bonded within 1.22 times the sum of their covalent radii plus 0.1 Å, and hollows of different stacking aren't told apart. Wavenumbers are with the slab held still, so by the reduced mass the stretch of a bond to one of its atoms is too low, by up to about half where that atom is much the lighter.", "search": "The learned potential PET-MAD relaxed 112 starts, which were made by docking it at random sites. It then tried 96 changes to the lowest. Another learned potential relaxed 144 more starts. DFT relaxed 5 of the proposed structures.", "known_errors": ["Against 9 binding energies of H, O and small molecules on Ru, Rh and Ir, derived from measurements, the mean absolute error was 0.33 eV (29% of the mean size) in rev-vdW-DF2, 0.49 (43%) in r²SCAN+rVV10, 0.33 (29%) in optB88-vdW and 0.29 (25%) in RPBE. In rev-vdW-DF2, all of them were too strong. RPBE's error is mostly that of NH₃ and two alkanes, which it binds too weakly or not at all. In rev-vdW-DF2, 7 differences between them of over 0.2 eV (0.61 on average) were 25% off, and 100% had the right sign. So rev-vdW-DF2 missed our pass mark (0.2 eV and 25%, with differences under 50% off and 85% right in sign). Trends between faces are barely tested. No measured case had a halogen, a precursor or a large ligand, or was on Mo or a compound.", "A random 75 early fragments were searched again, about three times as hard and from another seed. In rev-vdW-DF2 that found a state over 0.1 eV lower (3% of a mean formation energy) in 6 of them, by at most 0.8 eV. The larger ones among them had had about 50 to 65 starts on PET-MAD, where later ones have 112."], "adsorption_energy_eV": {"reaction": "CH2CHCHCCH2(g) → CH2CHCHCCH2*", "rev-vdW-DF2": -3.38, "r²SCAN+rVV10": -3.94, "optB88-vdW": -3.27, "RPBE": -1.93, "range": "2.01 eV, 64% of their mean size (0.67 eV without RPBE)", "signs": "agree"}, "formation_energy_eV": {"reaction": "5 CH4(g) → CH2CHCHCCH2* + 7 H2(g)", "rev-vdW-DF2": 3.8, "r²SCAN+rVV10": 4.07, "optB88-vdW": 3.82, "RPBE": 5.61, "range": "1.81 eV, 42% of their mean size (0.27 eV without RPBE)", "signs": "agree"}, "desorption": {"about": "Whole, by detailed balance with an ideal gas, assuming that every collision sticks with no barrier, on 15 sites a nm². It may react sooner. The adsorbate's atoms vibrate harmonically on a rigid slab, with imaginary modes and those under 50 cm⁻¹ raised to that, which understates the entropy of what is loosely bound.", "°C": [200, 300, 400], "rev-vdW-DF2_zero_point_change_on_adsorbing_eV": 0.08, "free_energy_of_adsorption_at_10_Pa_eV": {"rev-vdW-DF2": [-1.81, -1.49, -1.17], "r²SCAN+rVV10": [-2.36, -2.04, -1.72], "optB88-vdW": [-1.7, -1.38, -1.06], "RPBE": [-0.36, -0.04, 0.28]}, "log10_rate_constant_per_s": {"rev-vdW-DF2": [-15.3, -9.1, -4.8], "r²SCAN+rVV10": [-21.2, -14.0, -9.0], "optB88-vdW": [-14.1, -8.1, -4.0], "RPBE": [0.1, 3.6, 6.0], "range": [21.3, 17.6, 15.0], "range_without_RPBE": [7.1, 5.9, 5.0]}}, "in_rev-vdW-DF2": {"bonded": "C to 1 Si (×3); C to 1 Ni (×2)", "bonds_to_the_slab_Å": {"C1–Si(s)": [1.97], "C4–Si(s)": [1.93], "C5–Ni(s)": [2.25], "C7–Ni(s)": [2.24], "C9–Si(s)": [1.9]}, "own_bonds_Å": {"C1–C4": 1.47, "C4–C5": 1.42, "C5–C7": 1.41, "C7–C9": 1.5}, "bader_charge_e": -1.8, "bader_charges_e": {"C1": -0.56, "C4": -0.64, "C5": -0.09, "C7": -0.11, "C9": -0.63}, "work_function_eV": {"clean": 5.01, "with_it": 4.37}, "d_band_centre_of_the_bonded_atoms_when_clean_eV": -1.77, "largest_move_of_a_slab_atom_Å": 0.26, "wavenumbers_cm-1": "135 142 216 277 304 347 406 448 531 574 616 710 732 774 883 900 955 987 1024 1068 1124 1161 1261 1366 1383 1389 1432 2898 2949 2992 3005 3024 3072", "poses_and_their_eV_above_it_on_the_structures_mesh": [["C to 1 Si (×3); C to 1 Ni (×2)", 0.0], ["C to 1 Si (×2); C to 2 Si; C to 1 Ni (×2)", 0.07], ["C to 1 Si (×3); C to 1 Ni (×2)", 0.09], ["C to 1 Si (×3); C to 1 Ni", 0.28], ["C to 1 Si (×3); C to 2 Ni and 1 Si; C to 1 Ni", 0.29]], "structure_Å": "C1 0.00 0.00 1.72; H2 0.59 0.36 2.58; H3 -1.01 0.44 1.71; C4 0.03 -1.45 1.51; C5 1.15 -2.14 2.02; H6 1.90 -1.53 2.55; C7 1.36 -3.54 2.09; H8 2.23 -3.89 2.64; C9 0.27 -4.52 1.80; H10 0.42 -5.49 2.30; H11 -0.75 -4.15 2.00; Si(s) 0.80 0.60 0.02; Si(s) -1.18 -1.92 0.09; Ni(s) 2.23 -2.79 0.16; Si(s) 0.74 -4.61 -0.04"}, "run_times": ["a search for a fragment's poses with the learned potential PET-MAD (91 atoms): 701 s on 16 vCPUs (AMD EPYC).", "relaxations with a learned potential, and not DFT (91 atoms): 23 s on one shared H100.", "rev-vdW-DF2 relaxation of a slab, 6 runs (80 to 91 atoms): 40 to 168 s each on 16 vCPUs (AMD EPYC, Intel Xeon).", "rev-vdW-DF2 single point on a slab, with a search for lower electronic states, 4 runs (80 to 91 atoms): 25 to 484 s each on 16 vCPUs (AMD EPYC, Intel Xeon).", "r²SCAN+rVV10 single point on a slab, with a search for lower electronic states, 2 runs (80 to 91 atoms): 130 to 243 s each on 16 vCPUs (AMD EPYC, Intel Xeon).", "optB88-vdW single point on a slab, with a search for lower electronic states, 2 runs (80 to 91 atoms): 48 to 65 s each on 16 vCPUs (AMD EPYC, Intel Xeon).", "RPBE single point on a slab, with a search for lower electronic states, 2 runs (80 to 91 atoms): 28 to 48 s each on 16 vCPUs (AMD EPYC, Intel Xeon).", "rev-vdW-DF2 force constants of an adsorbate by finite differences in the DFT code, 2 runs (91 atoms): 911 to 1,028 s each on 16 vCPUs (Intel Xeon)."]}